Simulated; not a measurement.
{"material": "amorphous LaPO₄ on Ge", "family": "amorphous insulators on silicon, germanium and other cubic channels", "design": {"channel": "Ge", "host": "La", "guest": "P", "share": 0.5, "nitrogen": 0}, "what": "one cell of amorphous LaPO₄", "formula": "La17O68P17", "method": "Quenched from the melt with the learned potential PET-MAD, which also gave the vibrations, and relaxed with its cell in r²SCAN (our DFT code). The gap with vibrations is from one snapshot, so its difference from the gap at rest is noisy. A gap is at Γ. It passes over one filled level for every 20 anions, and up to as many empty ones that are spread over fewer than ten atoms. The optical permittivity is from r²SCAN in VASP.", "check_against_measurements": {"summary": "This method failed its check, against internal photoemission from one group on 12 channels and photoemission from seven groups on silicon. Between channels, a change in the insulator's conduction edge over the channel's valence edge was 0.68 eV off (root mean square), where 0.5 was allowed and predicting no change gives 0.70. A change of insulator was 0.69 eV off for electrons, against 0.64, and 0.87 for holes, against 0.92. Without silica, both were about twice as far off as predicting no change. Against internal photoemission, the conduction edges of insulators other than silica lay 0.5 eV too low on silicon, on average, and 0.5 eV too high on germanium. Barriers for holes were 0.7 eV too high on average, and Al₂O₃'s and HfO₂'s on silicon 0.9 to 2.3 eV too high. Nine of the alloy channels weren't compared, SiGe among them. The channel's gap, which the barrier for electrons subtracts, is unchecked, as are the density, the permittivity and the bonds.", "properties": {}}, "caveats": ["By our own rule, a cell is partly crystallised if its cations' strongest Bragg peak is over half a perfect crystal's. Glassy ones have 0.15 to 0.4 of it, and some lie between.", "The hybrid's gaps of these glasses can miss those of real films by about 2 eV either way. Silica's is 9.9 eV against a measured 8.9 (Afanas'ev and Stesmans, 2000)."], "quench_ps": 13.8, "partly_crystallised": false, "density_g_cm3": 4.122, "optical_permittivity_zz": 2.935, "gap_ev": {"r2scan": 4.784, "hse06": 6.165, "dielectric_dependent_pbe0": 7.751, "dielectric_dependent_pbe0_with_vibrations": 7.621}, "cations": {"La": {"anions_around": 7.235, "median_bond_angstrom": 2.538}, "P": {"anions_around": 4.0, "median_bond_angstrom": 1.538}}, "largest_force_left_ev_angstrom": 0.428, "structure_from_learned_potential": {"lattice_angstrom": [[11.604, 0.0, 0.0], [0.0, 11.604, 0.0], [0.0, 0.0, 11.604]], "sites_fractional": [["O", 0.4882, 0.0759, 0.5722], ["La", 0.2119, 0.3343, 0.1137], ["La", 0.9471, 0.4397, 0.3747], ["O", 0.3198, 0.1828, 0.2421], ["La", 0.3306, 0.8912, 0.8581], ["O", 0.1329, 0.2598, 0.3168], ["O", 0.8446, 0.9171, 0.3445], ["La", 0.6075, 0.3774, 0.0446], ["O", 0.2317, 0.751, 0.7426], ["O", 0.782, 0.0212, 0.5227], ["P", 0.0427, 0.3798, 0.6623], ["O", 0.3672, 0.5169, 0.7642], ["O", 0.8265, 0.4034, 0.016], ["O", 0.6433, 0.9788, 0.3616], ["O", 0.6397, 0.2382, 0.3913], ["P", 0.4433, 0.9162, 0.1008], ["O", 0.4943, 0.4631, 0.2026], ["O", 0.0233, 0.713, 0.7636], ["P", 0.892, 0.9971, 0.609], ["O", 0.7724, 0.527, 0.4414], ["O", 0.5965, 0.0735, 0.8131], ["La", 0.9707, 0.1118, 0.348], ["O", 0.6847, 0.8735, 0.8061], ["O", 0.7156, 0.4166, 0.6197], ["O", 0.6622, 0.586, 0.0699], ["O", 0.1257, 0.8156, 0.2111], ["O", 0.8742, 0.5896, 0.1153], ["O", 0.0879, 0.1748, 0.0664], ["O", 0.2451, 0.5017, 0.0226], ["O", 0.5317, 0.9177, 0.95], ["P", 0.1113, 0.793, 0.7041], ["P", 0.4546, 0.5758, 0.845], ["P", 0.3957, 0.9835, 0.5947], ["O", 0.5995, 0.2148, 0.1858], ["O", 0.3941, 0.6844, 0.8963], ["O", 0.0953, 0.9123, 0.7647], ["O", 0.2553, 0.487, 0.2512], ["P", 0.2503, 0.5484, 0.3687], ["O", 0.1068, 0.7954, 0.5737], ["La", 0.1759, 0.5813, 0.8648], ["O", 0.0067, 0.7993, 0.0256], ["O", 0.2202, 0.276, 0.8418], ["O", 0.9116, 0.2676, 0.4166], ["O", 0.1808, 0.053, 0.3493], ["O", 0.141, 0.9668, 0.0574], ["P", 0.3369, 0.2198, 0.8769], ["La", 0.3158, 0.3624, 0.6203], ["O", 0.9995, 0.0137, 0.5348], ["O", 0.7653, 0.7771, 0.0978], ["P", 0.6355, 0.9719, 0.8821], ["La", 0.3862, 0.6043, 0.1186], ["O", 0.1381, 0.465, 0.7008], ["P", 0.0353, 0.0586, 0.0464], ["P", 0.9291, 0.4735, 0.0595], ["O", 0.3695, 0.9341, 0.4717], ["La", 0.1951, 0.8441, 0.4034], ["O", 0.9464, 0.0244, 0.1366], ["O", 0.3081, 0.0893, 0.8839], ["P", 0.7434, 0.9254, 0.4283], ["P", 0.2324, 0.1772, 0.343], ["O", 0.7758, 0.6189, 0.6486], ["O", 0.2195, 0.7718, 0.0166], ["O", 0.9574, 0.4435, 0.5876], ["O", 0.3024, 0.2032, 0.4513], ["P", 0.1202, 0.8297, 0.0816], ["La", 0.8932, 0.8524, 0.8627], ["O", 0.4684, 0.7949, 0.1428], ["O", 0.8732, 0.8773, 0.6563], ["La", 0.5453, 0.441, 0.3905], ["O", 0.2859, 0.0228, 0.6555], ["P", 0.7688, 0.6558, 0.0491], ["La", 0.6083, 0.2406, 0.6874], ["O", 0.9982, 0.5077, 0.953], ["La", 0.0955, 0.1266, 0.7509], ["La", 0.4816, 0.1061, 0.3596], ["La", 0.8166, 0.4655, 0.8048], ["O", 0.4473, 0.8857, 0.6722], ["O", 0.0007, 0.4208, 0.1551], ["O", 0.4195, 0.2478, 0.7758], ["O", 0.5658, 0.6085, 0.7841], ["La", 0.614, 0.7571, 0.6555], ["O", 0.493, 0.3343, 0.5528], ["O", 0.7378, 0.3688, 0.2502], ["P", 0.72, 0.5357, 0.5616], ["O", 0.8888, 0.0888, 0.7018], ["O", 0.5191, 0.0004, 0.1688], ["O", 0.1104, 0.2788, 0.6043], ["O", 0.9789, 0.3264, 0.7664], ["La", 0.7363, 0.9666, 0.1632], ["O", 0.3385, 0.4888, 0.45], ["O", 0.4779, 0.4996, 0.9505], ["O", 0.5958, 0.583, 0.5378], ["O", 0.9899, 0.0445, 0.9238], ["O", 0.1288, 0.5474, 0.4174], ["O", 0.2942, 0.6739, 0.3469], ["O", 0.7066, 0.8171, 0.4864], ["P", 0.6985, 0.2455, 0.2704], ["O", 0.8049, 0.6601, 0.9211], ["O", 0.736, 0.9993, 0.9643], ["O", 0.7897, 0.1518, 0.2517], ["O", 0.381, 0.265, 0.9921], ["O", 0.6712, 0.3456, 0.8471]]}, "structure_after_r2scan": {"lattice_angstrom": [[12.351, 0.194, 0.084], [0.194, 11.402, 0.104], [0.084, 0.104, 11.38]], "sites_fractional": [["O", 0.4661, 0.0576, 0.5621], ["La", 0.1951, 0.3363, 0.1268], ["La", 0.9931, 0.4521, 0.4049], ["O", 0.292, 0.1686, 0.2465], ["La", 0.306, 0.8732, 0.8288], ["O", 0.1262, 0.2624, 0.3334], ["O", 0.8303, 0.9283, 0.3402], ["La", 0.6283, 0.4159, 0.0511], ["O", 0.2089, 0.7338, 0.7147], ["O", 0.7555, 0.0291, 0.519], ["P", 0.0659, 0.3664, 0.6881], ["O", 0.3684, 0.4894, 0.765], ["O", 0.8368, 0.4151, 0.0321], ["O", 0.6377, 0.9907, 0.3379], ["O", 0.5923, 0.2372, 0.3596], ["P", 0.464, 0.9697, 0.0357], ["O", 0.4916, 0.4838, 0.199], ["O", 0.0148, 0.6973, 0.7595], ["P", 0.8518, 0.0015, 0.6133], ["O", 0.8306, 0.5448, 0.4553], ["O", 0.6106, 0.0795, 0.8049], ["La", 0.9625, 0.1268, 0.3605], ["O", 0.672, 0.8673, 0.8339], ["O", 0.7464, 0.4055, 0.6075], ["O", 0.677, 0.6156, 0.0847], ["O", 0.1366, 0.8067, 0.2107], ["O", 0.8794, 0.6075, 0.1199], ["O", 0.08, 0.1888, 0.0545], ["O", 0.2481, 0.503, 0.0305], ["O", 0.5886, 0.9829, 0.004], ["P", 0.0911, 0.7784, 0.6908], ["P", 0.4403, 0.5704, 0.8322], ["P", 0.3928, 0.9532, 0.5808], ["O", 0.6398, 0.2058, 0.1453], ["O", 0.3632, 0.6722, 0.8772], ["O", 0.0788, 0.8971, 0.7585], ["O", 0.2498, 0.481, 0.2658], ["P", 0.2697, 0.556, 0.3726], ["O", 0.0747, 0.7959, 0.5605], ["La", 0.174, 0.5801, 0.8708], ["O", 0.0103, 0.8053, 0.0327], ["O", 0.2368, 0.1088, 0.8429], ["O", 0.9242, 0.2881, 0.4384], ["O", 0.1636, 0.0503, 0.378], ["O", 0.1319, 0.9751, 0.0673], ["P", 0.3379, 0.1668, 0.8884], ["La", 0.3268, 0.3386, 0.6229], ["O", 0.9604, 0.0199, 0.5482], ["O", 0.7839, 0.8033, 0.0753], ["P", 0.6623, 0.9894, 0.8835], ["La", 0.3762, 0.6136, 0.111], ["O", 0.1639, 0.416, 0.75], ["P", 0.0335, 0.07, 0.0442], ["P", 0.9322, 0.4845, 0.074], ["O", 0.3731, 0.9066, 0.4546], ["La", 0.1982, 0.824, 0.4065], ["O", 0.947, 0.0479, 0.1399], ["O", 0.4085, 0.0473, 0.9335], ["P", 0.7275, 0.9357, 0.4156], ["P", 0.218, 0.17, 0.3568], ["O", 0.7795, 0.6091, 0.6629], ["O", 0.2094, 0.7799, 0.0035], ["O", 0.9984, 0.462, 0.6273], ["O", 0.2945, 0.1973, 0.4574], ["P", 0.1189, 0.834, 0.0815], ["La", 0.8951, 0.8492, 0.8704], ["O", 0.4299, 0.8483, 0.0109], ["O", 0.8365, 0.878, 0.6607], ["La", 0.54, 0.4514, 0.3924], ["O", 0.2819, 0.9796, 0.6396], ["P", 0.7804, 0.673, 0.0492], ["La", 0.6218, 0.2651, 0.7005], ["O", 0.0044, 0.5078, 0.9659], ["La", 0.0603, 0.104, 0.7273], ["La", 0.4588, 0.0914, 0.3546], ["La", 0.8433, 0.4618, 0.8081], ["O", 0.4484, 0.8594, 0.6633], ["O", 0.9967, 0.4339, 0.1769], ["O", 0.4057, 0.2193, 0.7894], ["O", 0.5333, 0.617, 0.7589], ["La", 0.6334, 0.7568, 0.6601], ["O", 0.5016, 0.3393, 0.569], ["O", 0.703, 0.3809, 0.2578], ["P", 0.7508, 0.5318, 0.5564], ["O", 0.8457, 0.0914, 0.7098], ["O", 0.4507, 0.0115, 0.1569], ["O", 0.1182, 0.2723, 0.6064], ["O", 0.9923, 0.3019, 0.7778], ["La", 0.7557, 0.0051, 0.1524], ["O", 0.3446, 0.4864, 0.4582], ["O", 0.4827, 0.5126, 0.9473], ["O", 0.6373, 0.5781, 0.5169], ["O", 0.9919, 0.0443, 0.9222], ["O", 0.163, 0.5969, 0.4314], ["O", 0.3273, 0.6693, 0.3291], ["O", 0.6887, 0.8266, 0.4746], ["P", 0.6829, 0.2498, 0.2639], ["O", 0.8105, 0.6563, 0.9178], ["O", 0.7698, 0.0179, 0.9387], ["O", 0.7827, 0.1711, 0.2873], ["O", 0.3222, 0.2436, 0.9923], ["O", 0.6866, 0.3694, 0.8515]]}, "run_times": ["r²SCAN and HSE06 on the channel's crystal in our DFT code (8 atoms): 44 s on 16 vCPUs (Intel Xeon).", "melt, quench and vibrations of the glass with PET-MAD, 6 runs (102 atoms): 2,076 to 2,611 s each on 4 vCPUs (AMD EPYC).", "r²SCAN relaxation of the glass in our DFT code, 6 runs (102 atoms): 250 to 768 s each on 16 vCPUs (AMD EPYC, Intel Xeon).", "levels of the glass in our DFT code, once with HSE06 and twice with dielectric-dependent PBE0, 6 runs (102 atoms): 249 to 305 s each on 16 vCPUs (AMD EPYC).", "melt and quench of the insulator on the channel with PET-MAD, 10 runs (230 atoms): 786 to 1,246 s each on 16 vCPUs (AMD EPYC, Intel Xeon).", "r²SCAN relaxation of the stack in our DFT code, 10 runs (230 atoms): 304 to 560 s each on 16 vCPUs (AMD EPYC, Intel Xeon)."]}